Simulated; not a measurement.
{"formula": "YZnPO", "space_group": "R-3m", "property": "point defect", "of": {"defect": "O vacancy"}, "method": {"name": "HSE06 supercell at one k-point, with the atoms held where r²SCAN left them after a search in PBEsol, and corrected for its size", "program": "VASP 6.6.1, with our DFT code for the band gap and the permittivities, and pydefect 0.10.1 for the correction", "known_error": "Seven anion vacancies' levels were 0.5 eV from measured ones on average."}, "notes": ["Charges from +2 to 0 were calculated, in a supercell of 56 atoms whose images lie 10.3 Å apart. There, at one mean-value k-point, away from Γ, VASP relaxed five defect structures with PBEsol, and then, with r²SCAN, the best at each charge that the defect held. A relaxation stops, often at its first step in the second functional, once it is predicted to gain under 4 meV more in the first or 8 meV in the second, and that gain is counted. One that runs out of steps may have up to 50 meV left. The size correction (after Kumagai and Oba) uses a static permittivity of 16 to 21 by axis.", "The remaining notes are on the crystal's structure and ground state.", "The gap in r²SCAN is typically 20 to 30% too narrow, by our tests."], "caution": "Some of these results are doubtful; see the notes after them.", "values": {"host_band_gap_eV": 2.04, "stable_charges": [2, 1, 0], "further_charges_may_be_stable": true, "transition_levels": [{"charges": "+2/+1", "above_valence_band_eV": 0.36, "below_conduction_band_eV": 1.68}, {"charges": "+1/0", "above_valence_band_eV": 0.95, "below_conduction_band_eV": 1.09}]}, "structure": {"cell": {"a": 3.875, "c": 30.299}, "sites": [["Y", "6c", 0, 0, 0.1203], ["Zn", "6c", 0, 0, 0.3037], ["P", "6c", 0, 0, 0.3877], ["O", "6c", 0, 0, 0.1945]], "relaxed_in": "r²SCAN", "starting_structure": "a calculated one from the Materials Project"}, "ground_state": {"method": "r²SCAN", "program": "our DFT code", "energy_above_hull_meV_per_atom": 0, "magnetic_order": "none"}, "notes_on_the_results": {"notes": ["VASP then ran HSE06 on three of the defect's structures and on the perfect cell, with the atoms held. Those are the states that were stable in r²SCAN or might become so, and the hybrid hasn't tested any other charge. The valence-band top is the perfect cell's highest level, moved by r²SCAN's step from its k-point to the true top, and the gap of 2.0 eV is HSE06's by our DFT code.", "As the Fermi level rises through the gap, the defect's charge goes from +2 to +1, then 0. (+2/+1) lies 0.36 eV above the valence-band top and 1.68 eV below the conduction-band bottom. (+1/0) lies 0.95 eV above the valence-band top and 1.09 eV below the conduction-band bottom. No negative state was found to be stable in the gap.", "Counting from the valence-band top, the study from r²SCAN's energies, in the same gap, has (+2/+1) at 0.33 eV; (+1/0) at 0.96 eV.", "At a charge of +2, its 4 nearest Y (at first 2.25 to 2.31 Å away) move about 0.25 Å outwards. At a charge of +1, with one unpaired electron and 77% of the atoms' spin on four Y, its 4 nearest Y (at first 2.25 to 2.31 Å away) move about 0.15 Å outwards. At a charge of 0, its 4 nearest Y (at first 2.25 to 2.31 Å away) move about 0.1 Å outwards.", "No run was made at a negative charge, since the search stops where PBEsol shows no level of the defect's own for more electrons, so such a state isn't ruled out.", "The study in r²SCAN has these doubts, which the hybrid hasn't tested. With the Fermi level at the conduction-band bottom, P on O's site and a distant vacancy of P together cost 0.7 eV less, so there this vacancy may turn into such a pair.", "The remaining notes are on the crystal's structure and ground state.", "Learned potentials relaxed some other structures of this formula and put them higher, and DFT didn't calculate them, so one may still be lower."]}, "run_times": {"this_property": ["Our DFT code, r²SCAN single point (8 atoms, 100 k-points): 6 s on 4 vCPUs (AMD EPYC).", "Our DFT code, HSE06 single point with band energies (8 atoms, 100 k-points, bands at 2 k-points): 32 s on 16 vCPUs (AMD EPYC).", "Our DFT code, r²SCAN single point with band energies (8 atoms, 169 k-points, bands at 4 k-points): 7 s on 4 vCPUs (AMD EPYC).", "Our DFT code, r²SCAN DFPT Γ-point phonons, permittivity and Born charges with their ground state (8 atoms, 121 k-points, further k-points of its own for the field's response): 25 s on 16 vCPUs (AMD EPYC).", "pydefect, finite-size charge corrections, 7 runs: 2 to 3 s each on 4 vCPUs (AMD EPYC), summing to 19 s.", "Its runs, timed or not, include those on the perfect crystal, and the semilocal search for the defect's structures."]}}